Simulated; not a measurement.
{"formula": "Zr5Hg3", "space_group": "P4/mmm", "property": "plasma frequency and Fermi velocity", "method": {"name": "r²SCAN", "program": "The DFT code and BoltzTraP2 26.3.1", "known_error": "In our tests on 28 metals, its plasma frequencies missed the measured ones by 13% in the median and were mostly too high, most of all in the magnets Fe and FeSn, at 1.7 and 2.6 times the measured."}, "notes": ["BoltzTraP2 interpolated the bands from 308 irreducible k-points. The sums over the Fermi surface are at 300 K, without spin–orbit coupling. The plasma frequency is Drude's, unscreened. All electrons are taken to have one mean free path λ, which isn't calculated. Correlations that make electrons heavier are left out.", "These are the figures of the magnetic order that is given, and can change much with that order."], "caution": "The crystal's structure or ground state is in some doubt; see the notes after the results.", "structure": {"cell": {"a": 3.185, "c": 17.297}, "sites": [["Zr", "1a", 0, 0, 0], ["Zr", "2g", 0, 0, 0.2457], ["Zr", "2h", 0.5, 0.5, 0.3751], ["Hg", "1b", 0, 0, 0.5], ["Hg", "2h", 0.5, 0.5, 0.1208]], "relaxed_in": "r²SCAN", "starting_structure": "a calculated one from the Alexandria database"}, "values": {"plasma_frequency_eV": 3.69, "rms_fermi_velocity_1e5_m_per_s": 3.61, "resistivity_times_mean_free_path_1e-16_ohm_m2": 14.3, "lowest_plasma_frequency_eV": 2.52, "highest_plasma_frequency_eV": 4.15, "resistivity_times_mean_free_path_along_best_axis_1e-16_ohm_m2": 10.9, "resistivity_times_mean_free_path_along_worst_axis_1e-16_ohm_m2": 38.1, "spin_polarisation_of_current_percent": 4}, "ground_state": {"method": "r²SCAN", "program": "dft", "energy_above_hull_meV_per_atom": 20, "magnetic_order": "ferromagnetic", "kind_of_order_is_decided_in_this_method": false}, "notes_on_the_results": {"notes": ["The plasma frequency is 4.15 eV in the ab plane and 2.52 along c, with a root mean square of 3.69.", "The resistivity times λ is 10.9 × 10⁻¹⁶ Ω m² in the ab plane and 38.1 along c, with a harmonic mean of 14.3.", "The mean plasma frequency is 2.65 eV for the majority spin and 2.56 eV for the minority spin, which add in squares. In these sums the two spins have 0.45 and 0.42 states per eV and atom, with root-mean-square velocities of 3.62 and 3.60 × 10⁵ m/s. With one relaxation time, the current's spin polarisation is 4%, in favour of the majority spin.", "The remaining notes are on the crystal's structure and ground state.", "The magnetic order is undecided, since the lowest states are too close to rank with confidence. DFT often gives a metal weak moments that the real one lacks, so this one's may not be real.", "The moments vanish in a run with spin–orbit coupling, so the magnetic order that is given may exist only without it."]}, "run_times": {"this_property": ["r²SCAN single point with band energies, 5 runs (8 atoms, 484 k-points, spin-polarised): from 11 s (bands at 57 k-points) to 21 s (bands at 320 k-points) on 16 vCPUs (AMD EPYC), summing to 74 s.", "BoltzTraP2, band interpolation and Boltzmann transport, 3 runs (8 atoms, 16 bands): from 7 s (57 irreducible k-points) to 9 s (135 irreducible k-points) on 4 vCPUs (Intel Xeon), summing to 24 s.", "Together these used 21 vCPU-minutes."]}}